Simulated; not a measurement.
{"formula": "MgFe3(PO4)3", "space_group": "P1", "property": "orbital make-up of the electronic states", "method": {"name": "r²SCAN+U (U = 2.5 eV on Fe), with Löwdin's projections of the states", "program": "our DFT code", "known_error": "In our tests on eleven compounds of Cr to Ni, VASP's U, which acts on other orbitals than our DFT code's, gave the d states 1 to 9 points more of the valence edge, in one made the lowest empty state another band's, and moved the d states' centre up by up to 0.4 eV and the anion's p down by up to 0.6 in the five where those were compared, while another choice of orbitals often changes a share by 10 to 60% of itself."}, "notes": ["Our DFT code projects the states on free atoms' orbitals, made orthogonal by Löwdin's method, and our own script averages over energy, so counts and shares are approximate.", "A shell's centre is the mean energy of the middle 80% of its filled states, over all its element's atoms, and its marks are the means around their 10% and 90% points. Its count includes its share of the bonds, so a formally empty shell has one too.", "What a shell has below the lowest energy that is counted, as in the 2s bands of N, O and F, is left out, so its count can be short.", "Energies are from the valence-band top, and states are counted down to −12 eV. A shell may have gaps between its marks, so its centre is a mean and needn't be a level. Weight in a distant band can pull a mark far out, and the centre too.", "The U lowers the filled states of the shell that it acts on and raises the empty ones, so these figures depend on its size.", "The shares of the highest filled and the lowest empty state are means over any states that are degenerate with them. Those within 0.3 eV can differ, since a flatter band nearby can outweigh that state.", "The rest of the states lies in shells that aren't named, such as most elements' outer s, or in no orbital, as between the atoms. Most metals' empty p shells aren't projected on, so their neighbours' counts and shares take in part of that weight.", "The remaining notes are on the crystal's structure and ground state.", "In our tests on oxides, the gap in r²SCAN with a U missed measured ones by 0.5 eV on average, and was about as often too wide as too narrow.", "r²SCAN+U can choose the wrong magnetic order, or give one to a crystal that really has none."], "caution": "The crystal's structure or ground state is in some doubt; see the notes after the results.", "values": {"filled_shells": {"Fe 3d": {"electrons_per_atom": 6.0, "centre_eV": -4.65, "lower_mark_eV": -8.5, "upper_mark_eV": -1.1}, "P 3p": {"electrons_per_atom": 1.0, "centre_eV": -6.95, "lower_mark_eV": -8.5, "upper_mark_eV": -4.2}, "O 2p": {"electrons_per_atom": 5.1, "centre_eV": -4.79, "lower_mark_eV": -8.4, "upper_mark_eV": -2.3}}, "shares_within_0.3_eV_of_the_valence_band_top_percent": {"Fe 3d": 88, "O 2p": 8, "the rest": 3}, "shares_within_0.3_eV_of_the_conduction_band_bottom_percent": {"Fe 3d": 87, "O 2p": 11, "P 3p": 1, "the rest": 2}, "shares_of_the_highest_filled_state_percent": {"Fe 3d": 87, "O 2p": 10, "the rest": 3}, "shares_of_the_lowest_empty_state_percent": {"Fe 3d": 90, "O 2p": 8, "P 3p": 1, "the rest": 1}}, "structure": {"cell": {"a": 5.348, "b": 5.312, "c": 10.652, "alpha": 88.58, "beta": 86.56, "gamma": 59.49}, "sites": [["Mg", "1a", -0.028, -0.0059, 0.0699], ["Fe", "1a", -0.0058, 0.5391, 0.3363], ["Fe", "1a", 0.5027, -0.0348, 0.6663], ["Fe", "1a", 0.5063, 0.5059, -0.0793], ["P", "1a", 0.4729, 0.0077, 0.1519], ["P", "1a", 0.4637, 0.5193, 0.5031], ["P", "1a", 1.0212, 0.4855, 0.8663], ["O", "1a", 0.0634, 0.7188, 0.9301], ["O", "1a", 0.3179, 0.2852, 0.8009], ["O", "1a", 0.2123, 0.1818, 0.2456], ["O", "1a", 0.2603, 0.6302, 0.3906], ["O", "1a", 0.3994, 0.8049, 0.085], ["O", "1a", 0.3275, 0.738, 0.6108], ["O", "1a", 0.5293, 0.2124, 0.5349], ["O", "1a", 0.5331, 0.2051, 0.0648], ["O", "1a", 0.7537, 0.6272, 0.7859], ["O", "1a", 0.7748, 0.8312, 0.2137], ["O", "1a", 0.7505, 0.5095, 0.4561], ["O", "1a", 0.9362, 0.3226, 0.9661]], "relaxed_in": "r²SCAN+U (U = 2.5 eV on Fe)", "starting_structure": "a calculated one from the Materials Project"}, "ground_state": {"method": "r²SCAN+U", "program": "our DFT code", "energy_above_hull_meV_per_atom": 89, "magnetic_order": "antiferromagnetic"}, "notes_on_the_results": {"notes": ["The remaining notes are on the crystal's structure and ground state.", "The crystal's relaxation moved far from the starting structure.", "The electrons with a U may settle in several states, and this is the lowest that a search found in this cell."]}, "run_times": {"this_property": ["Our DFT code, r²SCAN+U single point with density of states (38 atoms, 147 k-points, 432-point k-mesh for the density of states, spin-polarised): 19 min on 16 vCPUs (AMD EPYC)."]}}